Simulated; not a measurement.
{"formula": "MoSbO5", "space_group": "P2_1/c", "property": "band gap", "method": {"name": "HSE06, without phonons or spin–orbit coupling", "program": "dft", "known_error": "In our one test on a magnet of a 4d or 5d metal HSE06's gap was about 2 eV wider than the measured one, and in 44 magnetic insulators of 3d metals it missed by 0.7 eV on average."}, "notes": ["Whether the gap is direct is judged in the zone of the magnetic cell, which is twice as large as the crystal's primitive cell and folds its bands.", "Spin–orbit coupling, which is left out, may change this gap.", "An atomic sphere holds only a third to three quarters of a 4d or 5d ion's spin.", "The remaining notes are on the crystal's structure and ground state.", "The gap in r²SCAN+U may be too narrow, but a U on Mo or W can also open a gap in a crystal that is really a metal.", "r²SCAN+U can choose the wrong magnetic order, or give one to a crystal that really has none.", "A U can give moments to a compound with one d electron that really has none, as it does the metal SrVO₃, and VO₂, whose ions really pair."], "caution": "Some of these results are doubtful; see the notes after them.", "structure": {"cell": {"a": 5.192, "b": 9.807, "c": 7.261, "beta": 108.63}, "sites": [["Mo", "4e", 0.0089, 0.0061, 0.2707], ["Sb", "4e", 0.425, 0.2436, 0.1174], ["O", "4e", 0.1359, 0.1055, 0.0908], ["O", "4e", 0.1648, 0.1015, 0.5116], ["O", "4e", 0.252, 0.6352, 0.8321], ["O", "4e", 0.3173, 0.5927, 0.2866], ["O", "4e", 0.3927, 0.1913, 0.8577]], "relaxed_in": "r²SCAN+U (U = 2.7 eV on Mo)", "starting_structure": "a calculated one from the Alexandria database"}, "values": {"band_gap_eV": 2.35, "gap_type": "indirect", "least_direct_gap_eV": 2.43, "band_gap_with_spin_orbit_eV": null, "sizes_of_the_largest_moments_within_atomic_spheres_μB": {"Mo": 0.47}}, "ground_state": {"method": "r²SCAN+U", "program": "dft", "energy_above_hull_meV_per_atom": 89, "band_gap_eV": 2.12, "band_gap_with_spin_orbit_eV": 2.11, "magnetic_order": "antiferromagnetic"}, "notes_on_the_results": {"notes": ["HSE06 can hold up moments and open a false gap in a compound of a 4d or 5d metal that is really a metal, as many ruthenates and molybdates are.", "HSE06 with spin–orbit coupling isn't set up here for magnets. The change that the coupling makes in r²SCAN+U would leave a gap of 2.35 eV, but what it does to this partly filled shell there needn't hold in HSE06.", "The remaining notes are on the crystal's structure and ground state.", "A U works against bonds between atoms of Mo or W, and favours moments in their place. In this crystal, atoms of Mo or W have moments, and their polyhedra share edges or faces. Not all such neighbours really bond. But if these do, their moments, their couplings and the gap may be false, and a form with shorter bonds may be more stable. An oxide may also seem much more stable than it is: of 36 with such moments, the U lowered the energy above the hull in 28, and by over 100 meV per atom in 11."]}, "run_times": {"this_property": ["HSE06 single point with band energies, 2 runs (56 atoms, 12 k-points, bands at 9 k-points, spin-polarised): 1.8 to 1.9 min each on 32 vCPUs (AMD EPYC).", "PBEsol+U single point, 2 runs (56 atoms, 4 k-points, spin-polarised): 16 to 22 s each on 4 vCPUs (AMD EPYC).", "PBEsol+U search for the lowest filling of the orbitals (56 atoms, 4 k-points, spin-polarised, light settings): 80 s on 4 vCPUs (AMD EPYC).", "Together these used 2.1 vCPU-hours."]}}